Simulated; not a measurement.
{"formula": "PtGeTe", "space_group": "Pca2_1", "property": "relaxed structure and formation energy", "method": {"name": "r²SCAN", "program": "our DFT code", "known_error": "On compounds other than oxides and halides in our tests, it missed measured formation enthalpies by 0.06 eV per atom and volumes by 1.6% on average. Its competing phases and elements may have used any of our builds. Put on one zero, their energies agreed within 0.13 meV per atom in nine of ten, but about one magnetic run in fifty ended in another state."}, "notes": ["A learned potential took the relaxation's first steps, and DFT finished it. No distortion of lower symmetry was looked for, except any that an order of spins or orbitals brings, so the crystal may be unstable against one.", "The values with spin–orbit coupling rest on a further run, with no atom moved. All the others leave it out. In our tests on six compounds, our DFT code and VASP differed by 0.01 eV per atom on average in the coupling's effect on the formation energy.", "The hull is built from a list of measured and predicted phases of these elements, in the same method. Most of those were relaxed by a learned potential and then loosely by DFT, which in a few left the potential's cell as it was.", "In our tests the cohesive energies of 22 transition metals missed by 0.4 eV per atom on average, and a compound carries its elements' errors in proportion.", "The formation energy is relative to fcc Pt, diamond Ge and trigonal Te."], "caution": "Some of these results are doubtful; see the notes after them.", "values": {"formation_energy_eV_per_atom": -0.492, "energy_above_hull_meV_per_atom": 14, "cohesive_energy_eV_per_atom": 4.44, "band_gap_eV": 0.19, "gap_is_direct": false, "least_direct_gap_eV": 0.64, "density_g_per_cm3": 10.48, "volume_Å3_per_atom": 20.88, "magnetic_order": "none", "formation_energy_with_spin_orbit_eV_per_atom": -0.473, "band_gap_with_spin_orbit_eV": 0.16, "least_direct_gap_with_spin_orbit_eV": 0.54, "dimensions_of_bonding": 3, "is_polar": true, "nearest_neighbours_Å": {"Pt–Ge": 2.51, "Ge–Te": 2.67}, "neighbours": {"Pt": "3 Ge (2 at 2.51 and 1 at 2.52 Å) and 3 Te (1 at 2.71, 1 at 2.72 and 1 at 2.76 Å)", "Ge": "3 Pt (2 at 2.51 and 1 at 2.52 Å) and 1 Te at 2.67 Å [1 more Te at 3.44 Å]", "Te": "1 Ge at 2.67 Å and 3 Pt (1 at 2.71, 1 at 2.72 and 1 at 2.76 Å)"}, "shortest_distances_of_other_pairs_Å": {"Ge–Ge": 3.48}, "lowest_mixture_of_other_formulas": [{"formula": "PtTe2", "space_group": "P-3m1", "share_of_atoms": 0.5, "formation_energy_eV_per_atom": -0.429, "structure_is_from": "the Materials Project"}, {"formula": "Pt2Ge3", "space_group": "Pnma", "share_of_atoms": 0.417, "formation_energy_eV_per_atom": -0.408, "structure_is_from": "the Materials Project"}, {"formula": "Ge", "share_of_atoms": 0.083}], "energy_above_that_mixture_meV_per_atom": -107}, "structure": {"cell": {"a": 6.292, "b": 6.343, "c": 6.278}, "sites": [["Pt", "4a", 0.0151, 0.2299, 0], ["Ge", "4a", 0.1254, 0.1173, 0.3688], ["Te", "4a", 0.1194, 0.6372, 0.1133]], "relaxed_in": "r²SCAN", "before_relaxation": {"source": "a calculated one from the Alexandria database", "space_group": "Pca2_1", "cell": {"a": 6.337, "b": 6.381, "c": 6.322}, "sites": [["Pt", "4a", 0.015, 0.2308, 0], ["Ge", "4a", 0.1261, 0.1169, 0.3679], ["Te", "4a", 0.1202, 0.6368, 0.1135]]}}, "notes_on_the_results": {"notes": ["With a gap as narrow as this crystal's, r²SCAN can put the wrong valley lowest, as it does in Ge.", "Through its 3 Te, Pt shares corners with 6 Pt (Pt–Te–Pt 115 to 117°). That count leaves out Ge.", "The crystal lies 14 meV per atom above another structure of this formula, one built by analogy with a form of PtSiTe, in space group Pbca. That structure has a formation energy of −0.506 eV per atom and 21.3 Å³ per atom, and is listed with 24 atoms in its primitive cell. On its own mesh of k-points, that structure's gap is 0.2 eV in r²SCAN (a full calculation, which looks between those k-points, may find it up to 1 eV narrower, or closed).", "The relaxed crystal is itself among the listed phases, one built by analogy with a form of PtGeSe.", "No moments survive from a start with parallel spins.", "The band gap is indirect, from a point near k = (0.35, 0.34, 0) to a point near k = (0, 0.11, 0). The least direct gap lies at a point near k = (0, 0.22, 0). Here k is in the reciprocal axes of the conventional cell.", "Spin–orbit coupling changes the gap by at most a third, and on average narrows the direct gaps by under a third of the least one, so the bands are taken not to be inverted by it.", "Without spin–orbit coupling, a narrow gap in r²SCAN of a compound of Sb, Te, Hg or Tl can be too wide as well as too narrow."]}, "run_times": {"relaxation_and_ground_state": ["The learned potential PET-MAD, first guess at the structure, which DFT may not use (12 atoms): 14 s on 4 vCPUs (AMD EPYC).", "Our DFT code, r²SCAN single point, 6 runs (12 atoms): from 10 s (54 k-points, light settings) to 38 s (6×6×6 k-mesh) on 4 vCPUs (AMD EPYC), summing to 2.1 min.", "Our DFT code, r²SCAN relaxation (12 atoms, 96 k-points, 6 steps): 13 s on 16 vCPUs (AMD EPYC).", "Our DFT code, r²SCAN single point with band energies, 2 runs (12 atoms, 96 k-points): 15 s (bands at 92 k-points) and 17 s (bands at 83 k-points) on 16 vCPUs (AMD EPYC).", "Our DFT code, r²SCAN single point with band energies (12 atoms, 96 k-points, bands at 47 k-points): 38 s on 4 vCPUs (AMD EPYC).", "Our DFT code, r²SCAN+SOC single point with band energies, 2 runs (12 atoms, 54 k-points): 19 s (bands at 17 k-points) and 22 s (with a search for the band edges over many further k-points) on 16 vCPUs (AMD EPYC).", "Together these used 35 vCPU-minutes."]}}